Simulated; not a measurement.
{"formula": "Ca2Cu4GeSb3", "space_group": "P-4m2", "property": "optical response and colour of a metal", "method": {"name": "r²SCAN", "program": "dft", "known_error": "In our tests on 21 metals, its reflectance near 633 nm missed the measured one by 4 percentage points in the median, but by 19 to 28 in copper, TiN and AuAl₂, and in an earlier test by 38 in VN."}, "notes": ["The spectrum is that of independent particles, without local fields or spin–orbit coupling. The free electrons' damping isn't calculated, but taken as 0.1 eV. The transitions between bands are smeared by 0.1 eV, and their lifetimes, which would smooth peaks and dips, are left out.", "A reflectance is a flat surface's at normal incidence, and the colour is that of its mirror reflection in daylight. They and ε are means over polarisations. The film is free-standing and has that mean ε, and the sunlight is AM1.5G. The sphere is far smaller than the wavelength, and a value for a range is a mean over photon energy. The dip is the lowest clear local minimum from 390 to 750 nm, and its place is only rough.", "r²SCAN puts the filled d bands of Cu too high, so any transitions from them begin too low, in a true metal by some tenths of an eV.", "The lowest plasmon is taken as the first energy at which ε₁ rises through zero with an ε₂ under 2, or under 5 if that zero is sharp. The strongest peak of energy loss can lie far higher. Over 8 eV ε₁ often grazes zero, so the plasmon can be many eV wide, and another zero could have counted. Its energy hasn't been tested against measurement."], "values": {"unscreened_plasma_energy_of_free_electrons_eV": 3.37, "least_unscreened_plasma_energy_over_polarisations_eV": 2.2, "polarisation_of_plasmon_and_onset": "across c", "lowest_plasmon_eV": 14.17, "interband_onset_eV": null, "reflectance_percent": {"450 nm": 44, "550 nm": 39, "633 nm": 40, "650 nm": 42}, "permittivity_at_633_nm": {"ε1": 7.2, "ε2": 11}, "dip_in_reflectance": {"wavelength_nm": 600, "reflectance_percent": 39}, "interband_ε2": {"0.5 eV": 98, "0.75 eV": 29, "1 eV": 20, "1.25 eV": 13, "1.5 eV": 7.7, "2 eV": 11, "3 eV": 17, "5 eV": 6.6}, "colour_CIELAB": {"L*": 69, "a*": 2, "b*": -6, "C*": 6}, "sunlight_absorbed_by_an_opaque_piece_percent": 47, "daylight_through_a_10_nm_film_percent": 32, "width_of_hyperbolic_range_eV": 0.5, "absorption_of_a_small_sphere_in_water_um2_per_um3": {"400 to 700 nm": 14, "700 to 1350 nm": 6.8}, "mean_interband_ε2_from_800_to_2500_nm": 26}, "structure": {"cell": {"a": 4.313, "c": 10.925}, "sites": [["Ca", "2g", 0, 0.5, 0.2462], ["Cu", "1a", 0, 0, 0], ["Cu", "1b", 0.5, 0.5, 0], ["Cu", "2g", 0, 0.5, 0.6323], ["Ge", "1c", 0.5, 0.5, 0.5], ["Sb", "1d", 0, 0, 0.5], ["Sb", "2g", 0, 0.5, 0.8635]], "relaxed_in": "r²SCAN", "starting_structure": "a calculated one from the Alexandria database"}, "ground_state": {"method": "r²SCAN", "program": "dft", "energy_above_hull_meV_per_atom": 40, "magnetic_order": "none"}, "notes_on_the_results": {"notes": ["The free electrons' plasma energy is 3.37 eV (3.8 across c and 2.2 along c). The plasmon is given for light polarised across c, where the crystal conducts best. That polarisation's ε₁ first rises through zero at 1.94 eV, but with an ε₂ of 7.2 that is too damped to count as a plasmon. The lowest zero that is sharp, or has little loss, is the plasmon at 14.17 eV.", "Up to 8 eV, the mean ε₂ of the transitions between bands has a local peak of 18 at 3.0 eV. For light polarised across c, the ε₂ of the transitions between bands is already over 1 at 0.3 eV, the lowest energy that is looked at, so no onset is given. A clear window, in which it stays under 1 just above the plasmon, is looked for only where the plasmon lies under 5 eV.", "At 633 nm, by axis, ε is 0.35 + 7.3i across c and 21 + 18i along c. Depending on the polarisation, it reflects 36% across c and 49% along c, a contrast of 13 points.", "Between 0.5 and 5 eV, a small sphere of it in water absorbs with its most prominent peak at 1.83 eV, where its cross-section for each volume is 18 μm² per μm³ and ε is −2.2 + 7.3i for the polarisation that absorbs most. By 5 eV that cross-section has risen further, to 80. The sphere's plasmon needs ε₁ near −3.5 and a small ε₂.", "From 1.01 eV to 1.51 eV the crystal is hyperbolic: ε₁ is negative for one polarisation and positive for another, and in both larger in size than ε₂. The loss matters least at 1.36 eV, where ε is −16 + 13i across c and 12 + 4.9i along c. Its lower end is set by the positive ε₁, and just beyond it ε is 5.7 + 5.9i along c. Its upper end is set by the negative ε₁, and just beyond it ε is −9.7 + 9.8i across c."]}, "run_times": {"this_property": ["r²SCAN single point with independent-particle optics (10 atoms, 294 k-points, 147-point k-mesh for the optics, 147 bands, k·p interpolation between the k-points): 92 s on 4 vCPUs (AMD EPYC)."]}}